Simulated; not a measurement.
{"subject": "Diffusion of one Sn adatom at a B step (with a triangular microfacet) of Mg(0001)", "series": ["Adatoms at a B step (with a triangular microfacet) of Mg(0001), in which the adatom changes", "Sn adatoms at a B step (with a triangular microfacet) of metals' close-packed faces, in which the substrate's metal changes"], "substrate": "The cell has Mg₁₀₈ and one adatom, in 9.53 × 22.60 Å at 90°, and is 26.6 Å high. It was cut from the hcp crystal (a = 3.177 Å in r²SCAN+rVV10, and r²SCAN+rVV10's c/a of 1.618), with close-packed rows along x, and its lowest 54 atoms are held. The slab is the vicinal (1 0 -1 8) face, whose straight steps have no kinks and lie only four or five rows apart. The clean slab was relaxed in each semilocal method, also from one random shake, which found nothing lower by over 0.02 eV. No other reconstruction was tried, whatever the real face does.", "method": {"r²SCAN+rVV10": "Plane-wave PAW in the DFT code, with a cutoff of 450 eV (the middle of a smooth one), 4 × 2 k-points shifted off Γ, Gaussian smearing of 0.15 eV extrapolated to zero, and a dipole correction. Sites and saddles were run without spin, unless a test of each found a lower magnetic state. Each site and saddle is converged to 0.03 eV/Å on DFT's own forces, and each saddle's DFT curvature along its path is negative or nearly zero, unless a doubt says otherwise. Forces had an SCF tolerance of 1e-6 eV an atom, which is looser than the default. Each energy had the default, and the program's search for lower electronic states.", "PBEsol": "Converged in the same way at its own lattice constant (-0.0%), with a cutoff of 420 eV. r²SCAN+rVV10's points didn't give its barriers, so it had a search of its own, from those paths.", "RPBE": "Converged in the same way at its own lattice constant (+1.7%), with a cutoff of 420 eV. Its points began at r²SCAN+rVV10's, and it had no search of its own for other sites or paths.", "search": "The learned potential PET-MAD-S v1.6.0, corrected to this case's 36 r²SCAN+rVV10 points, proposed the structures. From 23 unlike places it found 6 sites and traced 4 paths between sites, and 2 exchanges with one surface atom, of which DFT followed the lowest if it came within about 0.6 eV of the hops. Every energy here is DFT's, but which sites a saddle joins, and the stability of each point in other directions, rest on that corrected potential.", "left_out": "The energies have no zero-point or thermal part, and no spin–orbit coupling. The cell is neutral, and the surface has no defects but those named."}, "known_errors": ["Against 5 measured barriers along steps, r²SCAN+rVV10's median error is 35% (0.27 eV), and against 10 measured Ehrlich–Schwoebel barriers it is 0.15 eV (120% of their mean size), with 0.68 eV the worst. PBEsol's are 39% and 136%, and RPBE's 30% and 98%. Always guessing the median measured value would err by 18% and 0.05 eV (44%), so both miss our marks. It was noticed afterwards that one measured descent probably counts from a trap at the step's brink. Counted so, r²SCAN+rVV10's median error falls to 0.10 eV (85%), which still misses. Real steps have kinks, at which descent can be easier. On flat faces, mostly of metals, r²SCAN+rVV10's barriers have a median error of 26% against 87 measurements, which misses our mark of 20%.", "Against 26 measured adsorption energies of metal atoms, nearly all on metals, r²SCAN+rVV10's median error is 26% (0.53 eV; always guessing the measured median gives 15%), and it binds too strongly in 21. That misses our mark of 10%.", "A harder search from other starts, begun on another potential, was made for 7 random cases of this sort (1 slower one had not ended, and may do worse). It changed none of 27 barriers by over 0.03 eV, and 1 more had a value in only one of the searches. Rearranged structures are only met by chance, and it met one over 0.1 eV below the usual search's lowest in none of those cases.", "In 4 random cases at steps, one more layer with a finer k-mesh and more vacuum changed barriers by a mean of 0.02 eV (4% of their mean size) and at most 0.05 eV, and adsorption energies by a mean of 0.01 eV (1% or less of their mean size) and at most 0.01 eV. It changed one case's Ehrlich–Schwoebel barriers by more, from +0.09 to -0.06 eV by a hop, and from -0.07 to -0.16 by exchange. Wider terraces weren't tried. "], "meanings": "An adsorption energy is from the clean slab and the free atom, and is negative where the atom binds. The terrace's hop runs along the step, between the first and second rows behind the edge's own. A barrier for descending counts from the lowest site at the brink, or from the terrace's if the brink has none. An Ehrlich–Schwoebel barrier is the descent's saddle less that of the terrace's hop. In an exchange the adatom takes the place of an atom of the edge, and pushes it out to the step's foot. Exchange on the terrace and along the foot isn't covered, though on some (100) faces it is the terrace's easier move.", "energies_eV": {"barrier for hopping on the terrace": {"r²SCAN+rVV10": 0.052, "PBEsol": 0.05, "RPBE": 0.04}, "barrier for hopping along the step's foot": {"r²SCAN+rVV10": 0.353, "PBEsol": 0.329, "RPBE": 0.303}, "barrier for descending by a hop": {"r²SCAN+rVV10": 0.847, "PBEsol": 0.652, "RPBE": 0.686}, "Ehrlich–Schwoebel barrier, by a hop": {"r²SCAN+rVV10": 0.567, "PBEsol": 0.565, "RPBE": 0.447}, "barrier for descending by exchange": {"r²SCAN+rVV10": 0.0, "PBEsol": 0.0, "RPBE": 0.012}, "Ehrlich–Schwoebel barrier, by exchange": {"r²SCAN+rVV10": -0.28, "PBEsol": -0.088, "RPBE": -0.226}, "energy at the step's foot, from the terrace": {"r²SCAN+rVV10": -0.994, "PBEsol": -0.926, "RPBE": -0.801}, "adsorption energy at the step's foot": {"r²SCAN+rVV10": -3.921, "PBEsol": -4.038, "RPBE": -3.278}}, "agreement_between_methods": ["The barrier for hopping along the step's foot spans 0.050 eV among these 3 methods, or 15% of their mean size.", "The adsorption energy at the step's foot spans 0.760 eV among these 3 methods, or 20% of their mean size.", "Of descent by a hop and descent by exchange, descent by exchange is lower in r²SCAN+rVV10, PBEsol and RPBE.", "They agree on the sign of each energy that more than one of them gives."], "rates_per_second": {"about": "At 25, 100, 250 and 400 °C, for crossing one copy of that saddle from the site that its barrier counts from, by transition-state theory with no tunnelling or recrossing. Every method takes r²SCAN+rVV10's prefactors, which treat the adatom alone, on a held slab, as a quantum harmonic oscillator. The prefactors haven't been checked against measurements, and an error of 0.1 eV in a barrier changes a rate 49-fold at 25 °C and 5.6-fold at 400 °C.", "hopping on the terrace": {"prefactor": "1.5e12, 1.5e12, 1.5e12, 1.5e12 (from vibrations of 1.2, 2.2 and 3.1 THz at the site, and 1.8 and 3.1 THz across the saddle)", "note": "The barrier is under 3 kT from 25 °C in r²SCAN+rVV10, PBEsol and RPBE. The motion is then no longer by separate hops, and the rate is only a scale.", "r²SCAN+rVV10": "2.0e11, 3.0e11, 4.7e11, 6.1e11", "PBEsol": "2.2e11, 3.2e11, 5.0e11, 6.4e11", "RPBE": "3.2e11, 4.3e11, 6.2e11, 7.5e11", "fastest_over_slowest": "1.6, 1.5, 1.3, 1.2"}, "hopping along the step's foot": {"prefactor": "1.8e12, 1.8e12, 1.8e12, 1.8e12 (from vibrations of 2.0, 2.7 and 3.0 THz at the site, and 2.6 and 3.4 THz across the saddle)", "r²SCAN+rVV10": "2.0e6, 3.1e7, 7.2e8, 4.1e9", "PBEsol": "5.0e6, 6.5e7, 1.2e9, 6.2e9", "RPBE": "1.4e7, 1.5e8, 2.2e9, 9.8e9", "fastest_over_slowest": "7, 4.7, 3, 2.4"}, "descending by a hop": {"prefactor": "1.6e12, 1.6e12, 1.6e12, 1.6e12 (from vibrations of 1.6, 2.5 and 2.9 THz at the site, and 2.5 and 2.9 THz across the saddle)", "r²SCAN+rVV10": "7.9e-3, 6.0e0, 1.1e4, 7.5e5", "PBEsol": "1.6e1, 2.6e3, 8.6e5, 2.2e7", "RPBE": "4.2e0, 8.9e2, 4.0e5, 1.2e7", "fastest_over_slowest": "2.0e3, 4.3e2, 76, 29"}, "descending by exchange": {"prefactor": "1.5e12, 1.5e12, 1.5e12, 1.5e12 (assumed to be that for hopping on the terrace, so these rates may be tenfold off or more)", "note": "The barrier is under 3 kT from 25 °C in r²SCAN+rVV10, PBEsol and RPBE. The motion is then no longer by separate hops, and the rate is only a scale.", "r²SCAN+rVV10": "1.5e12, 1.5e12, 1.5e12, 1.5e12", "PBEsol": "1.5e12, 1.5e12, 1.5e12, 1.5e12", "RPBE": "9.5e11, 1.0e12, 1.2e12, 1.2e12", "fastest_over_slowest": "1.6, 1.5, 1.3, 1.2"}}, "sites_and_saddles_in_r²SCAN+rVV10": {"terrace site": {"nearest_neighbours_A": "1 Mg at 2.82, 1 Mg at 2.83, 1 Mg at 3.14, 1 Mg at 3.19", "distance_beyond_the_edge's_row_A": -4.03, "height_over_the_edge's_row_A": 2.1, "most_displaced_atom_of_the_slab": "Mg, by 0.28 Å", "adatom's_Hirshfeld_moment_muB": 0.0, "change_in_the_work_function_eV": 0.16, "atoms_around_the_adatom_A": "Sn 0.00 0.00 0.00; Mg 0.87 2.00 -1.80; Mg -0.95 -1.00 -2.48; Mg 2.20 -0.86 -2.08; Mg -2.26 1.67 -1.52; Mg 0.69 -3.59 -2.91; Mg 3.99 1.81 -1.65; Mg -0.80 4.50 -1.08"}, "saddle on the terrace": {"energy_over_the_terrace_site_eV": 0.052, "nearest_neighbours_A": "1 Mg at 2.82, 2 Mg at 2.91", "distance_beyond_the_edge's_row_A": -4.23, "height_over_the_edge's_row_A": 2.15, "most_displaced_atom_of_the_slab": "Mg, by 0.22 Å", "adatom's_Hirshfeld_moment_muB": 0.0, "change_in_the_work_function_eV": 0.16, "adatom's_rough_share_of_the_motion_along_the_path": 0.61, "atoms_around_the_adatom_A": "Sn 0.00 0.00 0.00; Mg 0.00 2.15 -1.83; Mg -1.60 -0.71 -2.32; Mg 1.60 -0.71 -2.33; Mg -3.11 1.93 -1.59; Mg 3.12 1.93 -1.59"}, "site at the brink": {"energy_over_the_terrace_site_eV": -0.228, "nearest_neighbours_A": "1 Mg at 2.80, 1 Mg at 2.85, 1 Mg at 3.07, 1 Mg at 3.11", "distance_beyond_the_edge's_row_A": -1.1, "height_over_the_edge's_row_A": 1.94, "most_displaced_atom_of_the_slab": "Mg, by 0.63 Å", "adatom's_Hirshfeld_moment_muB": 0.0, "change_in_the_work_function_eV": 0.19, "atoms_around_the_adatom_A": "Sn 0.00 0.00 0.00; Mg 0.78 2.12 -1.65; Mg -1.06 -1.30 -2.31; Mg 2.08 -1.03 -2.01; Mg -2.31 1.39 -1.56; Mg 3.89 1.54 -1.64; Mg 0.57 0.41 -4.46"}, "saddle of the descent by a hop": {"energy_over_the_terrace_site_eV": 0.619, "nearest_neighbours_A": "1 Mg at 2.76, 1 Mg at 2.77", "distance_beyond_the_edge's_row_A": 1.07, "height_over_the_edge's_row_A": 1.79, "most_displaced_atom_of_the_slab": "Mg, by 0.18 Å", "adatom's_Hirshfeld_moment_muB": 0.0, "change_in_the_work_function_eV": 0.21, "adatom's_rough_share_of_the_motion_along_the_path": 0.92, "atoms_around_the_adatom_A": "Sn 0.00 0.00 0.00; Mg -1.75 -0.64 -2.04; Mg 1.76 -0.63 -2.04; Mg 0.01 -3.19 -2.45; Mg 0.00 0.89 -4.10; Mg -4.76 -0.64 -2.04; Mg -1.59 3.54 -3.52; Mg 1.60 3.55 -3.52; Mg -3.19 -3.32 -2.57"}, "saddle of the descent by exchange": {"energy_over_the_terrace_site_eV": -0.227, "nearest_neighbours_A": "1 Mg at 2.79, 1 Mg at 2.86, 1 Mg at 3.04, 1 Mg at 3.11", "distance_beyond_the_edge's_row_A": -1.05, "height_over_the_edge's_row_A": 1.88, "most_displaced_atom_of_the_slab": "Mg, by 0.75 Å", "adatom's_Hirshfeld_moment_muB": 0.0, "change_in_the_work_function_eV": 0.18, "adatom's_rough_share_of_the_motion_along_the_path": 0.32, "atoms_around_the_adatom_A": "Sn 0.00 0.00 0.00; Mg -0.71 2.18 -1.59; Mg 1.13 -1.37 -2.24; Mg -2.02 -1.11 -1.98; Mg 2.36 1.33 -1.53; Mg -3.79 1.47 -1.60; Mg -0.50 0.35 -4.37"}, "site at the step's foot": {"energy_over_the_terrace_site_eV": -0.994, "nearest_neighbours_A": "1 Mg at 2.93, 1 Mg at 2.94, 3 Mg at 2.95", "distance_beyond_the_edge's_row_A": 2.53, "height_over_the_edge's_row_A": -0.22, "most_displaced_atom_of_the_slab": "Mg, by 0.20 Å", "adatom's_Hirshfeld_moment_muB": 0.0, "change_in_the_work_function_eV": 0.09, "atoms_around_the_adatom_A": "Sn 0.00 0.00 0.00; Mg -0.01 -1.03 -2.75; Mg 1.59 -2.45 -0.34; Mg -1.61 -2.45 -0.35; Mg -1.61 1.65 -1.85; Mg 1.60 1.66 -1.85"}, "saddle along the step's foot": {"energy_over_the_terrace_site_eV": -0.641, "nearest_neighbours_A": "1 Mg at 2.77, 1 Mg at 2.81, 2 Mg at 3.08", "distance_beyond_the_edge's_row_A": 2.43, "height_over_the_edge's_row_A": -0.24, "most_displaced_atom_of_the_slab": "Mg, by 0.35 Å", "adatom's_Hirshfeld_moment_muB": 0.0, "change_in_the_work_function_eV": 0.06, "adatom's_rough_share_of_the_motion_along_the_path": 0.79, "atoms_around_the_adatom_A": "Sn 0.00 0.00 0.00; Mg 0.00 -2.76 -0.24; Mg 0.00 1.94 -2.04; Mg -1.55 -0.88 -2.50; Mg 1.55 -0.88 -2.50; Mg -3.15 -2.38 -0.29; Mg 3.15 -2.38 -0.29; Mg -3.16 1.76 -1.81; Mg 3.16 1.76 -1.81"}}, "clean_surface": {"work_function_eV": {"r²SCAN+rVV10": 3.8, "PBEsol": 3.73, "RPBE": 3.61}}, "free_atom": {"moment_muB": {"r²SCAN+rVV10": 2.0, "PBEsol": 2.0, "RPBE": 2.0}, "has_fractional_occupations_in": ["PBEsol"]}, "run_times": ["r²SCAN+rVV10 relaxation of a bulk metal in the DFT code (2 atoms): 15 s on 8 vCPUs (AMD EPYC).", "r²SCAN+rVV10 relaxation of a clean slab (108 atoms): 522 s on 16 vCPUs (AMD EPYC).", "search for sites and paths on the learned potential PET-MAD-S v1.6.0 (109 atoms): 413 s on 8 vCPUs (Intel Xeon).", "r²SCAN+rVV10 single points that steer the search in the DFT code, 7 runs (109 atoms): 11 to 23 s each on one H100.", "search for sites and paths on the learned potential PET-MAD-S v1.6.0, corrected to the DFT points so far, 10 runs (109 atoms): 163 to 771 s each on 8 vCPUs (AMD EPYC, Intel Xeon).", "r²SCAN+rVV10 points that settle a minimum, and its search for lower states, in the DFT code, 5 runs (109 atoms): 31 to 49 s each on one H100.", "r²SCAN+rVV10 points that settle a saddle, and its search for lower states, in the DFT code, 5 runs (109 atoms): 38 to 60 s each on one H100.", "r²SCAN+rVV10 single point of a clean slab, with the search for lower states, in the DFT code (108 atoms): 567 s on 16 vCPUs (Intel Xeon).", "r²SCAN+rVV10 states of a free atom in the DFT code (1 atoms): 148 s on 8 vCPUs (AMD EPYC).", "r²SCAN+rVV10 single points for the adatom's vibrations in the DFT code, 6 runs (109 atoms): 21 to 26 s each on one H100.", "PBEsol relaxation of a bulk metal in the DFT code (2 atoms): 7 s on 8 vCPUs (AMD EPYC).", "PBEsol relaxation of a clean slab, 2 runs (108 atoms): 67 to 362 s each on 16 vCPUs (AMD EPYC 9755, Intel Xeon Platinum 8488C).", "PBEsol single point of a clean slab, with the search for lower states, in the DFT code (108 atoms): 469 s on 16 vCPUs (AMD EPYC 9755).", "PBEsol states of a free atom in the DFT code (1 atoms): 70 s on 8 vCPUs (AMD EPYC).", "PBEsol points that settle a minimum, and its search for lower states, in the DFT code, 5 runs (109 atoms): 23 to 51 s each on one H100.", "PBEsol points that settle a saddle, and its search for lower states, in the DFT code, 6 runs (109 atoms): 30 to 53 s each on one H100.", "PBEsol single points that steer the search in the DFT code, 2 runs (109 atoms): 9 to 14 s each on one H100.", "RPBE relaxation of a bulk metal in the DFT code (2 atoms): 7 s on 8 vCPUs (AMD EPYC).", "RPBE relaxation of a clean slab, 2 runs (108 atoms): 47 to 486 s each on 16 vCPUs (AMD EPYC 9755, Intel Xeon Platinum 8488C).", "RPBE single point of a clean slab, with the search for lower states, in the DFT code (108 atoms): 495 s on 16 vCPUs (AMD EPYC 9755).", "RPBE states of a free atom in the DFT code (1 atoms): 39 s on 8 vCPUs (AMD EPYC).", "RPBE points that settle a minimum, and its search for lower states, in the DFT code, 3 runs (109 atoms): 30 to 45 s each on one H100.", "RPBE points that settle a saddle, and its search for lower states, in the DFT code, 5 runs (109 atoms): 28 to 52 s each on one H100."]}